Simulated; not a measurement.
{"formula": "Sb2S3", "space_group": "Pnma", "property": "relaxed structure and ground state", "method": {"name": "LAK", "program": "VASP 6.6.1", "in_general": "The crystal is relaxed with density functional theory in VASP, a plane-wave PAW code, using LAK, a meta-GGA functional, with spin. DFT starts from a learned potential's guess (PET-MAD or PET-OMat) where that lies near the starting structure, and from the starting structure too where the guess goes far. A few collinear magnetic orders are tried wherever a moment survives, and the relaxation keeps the starting symmetry unless such an order lowers it. All this is at 0 K, for perfectly ordered crystals, without zero-point energy, spin–orbit coupling, a Hubbard U or long-range dispersion forces. VASP gives the energies, forces and stresses, and our own optimiser moves the atoms and the cell, with the stress corrected for the finite cutoff."}, "values": {"volume_Å3_per_atom": 27.86, "density_g_per_cm3": 4.05, "formation_energy_eV_per_atom": -0.29, "band_gap_eV": 1.76, "least_direct_gap_eV": 1.77, "magnetic_order": "none"}, "structure": {"cell": {"a": 11.987, "b": 3.892, "c": 11.942}, "sites": [["Sb", "4c", 0.0387, 0.25, 0.1744], ["Sb", "4c", 0.3609, 0.25, 0.9642], ["S", "4c", 0.0517, 0.25, 0.6132], ["S", "4c", 0.1954, 0.25, 0.3137], ["S", "4c", 0.3752, 0.25, 0.5678]], "relaxed_in": "LAK", "starting_structure": "a measured one from the Crystallography Open Database", "before_relaxation": {"space_group": "Pnma", "cell": {"a": 11.314, "b": 3.837, "c": 11.234}, "sites": [["Sb", "4c", 0.0294, 0.25, 0.174], ["Sb", "4c", 0.3506, 0.25, 0.964], ["S", "4c", 0.0498, 0.25, 0.623], ["S", "4c", 0.2078, 0.25, 0.3081], ["S", "4c", 0.3751, 0.25, 0.5612]]}}, "measured": ["Measured at 293 K: a = 11.314 Å, b = 3.837 Å and c = 11.234 Å (Kyono et al., Physics and Chemistry of Minerals, 2002; COD 9007051). The relaxed volume is 14.2% larger. In the measured cell, the relaxed fractional coordinates put every atom within 0.16 Å of its measured place."], "notes_on_the_results": {"notes": ["Relaxed Sb₂S₃: space group Pnma, 20 atoms in the primitive cell, 27.86 Å³ per atom, 4.05 g/cm³", "Neighbours: Sb1 has 3 S (1 at 2.51 and 2 at 2.54 Å) [SbS₃ trigonal pyramid]. Sb2 has 5 S (1 at 2.47, 2 at 2.73 and 2 at 2.84 Å). S1 has 3 Sb (1 at 2.47 and 2 at 2.84 Å). S2 has 3 Sb (1 at 2.51 and 2 at 2.73 Å). S3 has 2 Sb at 2.54 Å (100° apart). The shortest Sb–Sb distance is 3.89 Å.", "The strongest bonds, judged by their lengths, form chains, and the shortest contact between those is Sb–S at 3.49 Å.", "Formation energy: −0.290 eV per atom, from rhombohedral Sb (space group R-3m) and orthorhombic S₈ (space group Fddd).", "Magnetism: no moments survive from a start with parallel spins.", "Band gap (LAK): 1.76 eV, indirect, from a point near k = (0.34, 0.05, 0) to a point near k = (0, 0, 0.44). The least direct gap is 1.77 eV, at a point near k = (0, 0, 0.41). Here k is in the reciprocal axes of the conventional cell."]}, "run_times": {"this_calculation": ["VASP, LAK single point (20 atoms, 12 k-points, spin-polarised, light settings): 13 min on 4 vCPUs (AMD EPYC).", "The learned potential PET-OMat, finite-difference Hessian to precondition DFT's relaxation, 2 runs (20 atoms): 8 to 10 s each on 4 vCPUs (AMD EPYC).", "VASP, LAK relaxation, 2 runs (20 atoms): 20 min (40 k-points, 4 steps) and 25 min (12 k-points, 10 steps) on 16 vCPUs (AMD EPYC).", "VASP, LAK single point with band energies (20 atoms, 20 k-points, bands at 106 k-points): 17 min on 16 vCPUs (Intel Xeon).", "Together these used 18 vCPU-hours."]}}